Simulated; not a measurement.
{"formula": "Ta3V2Mo3", "space_group": "Immm", "property": "relaxed structure and formation energy", "method": {"name": "r²SCAN", "program": "dft", "known_error": "On alloys and other crystals with few anions or none in our tests, it missed measured formation enthalpies by 0.05 eV per atom and volumes by 1.5% on average. Its competing phases and elements may have used any of our builds. Put on one zero, their energies agreed within 0.13 meV per atom in nine of ten, but about one magnetic run in fifty ended in another state."}, "notes": ["A learned potential took the relaxation's first steps, and DFT finished it. No distortion of lower symmetry was looked for, except any that an order of spins or orbitals brings, so the crystal may be unstable against one.", "The values with spin–orbit coupling rest on a further run, with no atom moved. All the others leave it out.", "The hull is built from a list of measured and predicted phases of these elements, in the same method. Most of those were relaxed by a learned potential and then loosely by DFT, which in a few left the potential's cell as it was.", "In our tests the cohesive energies of 22 transition metals missed by 0.4 eV per atom on average, and a compound carries its elements' errors in proportion.", "The states at the Fermi level are averaged over about 0.1 eV.", "A label such as Ta1 counts that element's sites, in the structure's order.", "The formation energy is relative to bcc Ta, bcc V and bcc Mo.", "Our list of phases has no other structure of this formula, so none was compared."], "structure": {"cell": {"a": 3.181, "b": 4.529, "c": 17.636}, "sites": [["Ta", "2a", 0, 0, 0], ["Ta", "4j", 0.5, 0, 0.3719], ["V", "4i", 0, 0, 0.2452], ["Mo", "2c", 0.5, 0.5, 0], ["Mo", "4j", 0.5, 0, 0.1324]], "relaxed_in": "r²SCAN", "before_relaxation": {"source": "a calculated one from the Alexandria database", "space_group": "Immm", "cell": {"a": 3.196, "b": 4.548, "c": 17.743}, "sites": [["Ta", "2a", 0, 0, 0], ["Ta", "4j", 0.5, 0, 0.3718], ["V", "4i", 0, 0, 0.2457], ["Mo", "2c", 0.5, 0.5, 0], ["Mo", "4j", 0.5, 0, 0.132]]}}, "values": {"formation_energy_eV_per_atom": -0.139, "energy_above_hull_meV_per_atom": 51, "cohesive_energy_eV_per_atom": 6.4, "band_gap_eV": 0.0, "states_at_fermi_level_per_eV_per_atom": 0.79, "unenhanced_sommerfeld_coefficient_mJ_per_K2_per_mol_of_atoms": 1.86, "density_g_per_cm3": 12.19, "volume_Å3_per_atom": 15.88, "magnetic_order": "none", "formation_energy_with_spin_orbit_eV_per_atom": -0.144, "band_gap_with_spin_orbit_eV": 0.0, "states_at_fermi_level_with_spin_orbit_per_eV_per_atom": 0.8, "dimensions_of_bonding": 3, "is_polar": false, "nearest_neighbours_Å": {"V–Mo": 2.55, "Ta–V": 2.74, "Ta–Mo": 2.76}, "neighbours": {"Ta1": "8 Mo (4 at 2.77 and 4 at 2.82 Å) and 6 Ta (2 at 3.18 and 4 at 3.20 Å)", "Ta2": "4 V (2 at 2.74 and 2 at 3.06 Å), 6 Mo (2 at 2.76 and 4 at 2.77 Å) and 4 Ta (2 at 3.18 and 2 at 3.20 Å)", "V": "4 Mo (2 at 2.55 and 2 at 3.13 Å), 4 Ta (2 at 2.74 and 2 at 3.06 Å) and 6 V (4 at 2.77 and 2 at 3.18 Å)", "Mo1": "8 Ta (4 at 2.76 and 4 at 2.77 Å) and 6 Mo (2 at 3.18 and 4 at 3.25 Å)", "Mo2": "4 V (2 at 2.55 and 2 at 3.13 Å), 6 Ta (4 at 2.77 and 2 at 2.82 Å) and 4 Mo (2 at 3.18 and 2 at 3.25 Å)"}, "lowest_mixture_of_other_formulas": [{"formula": "Ta2V3Mo", "space_group": "R-3m", "share_of_atoms": 0.5, "formation_energy_eV_per_atom": -0.18, "structure_is_from": "Alexandria"}, {"formula": "Ta2Mo3", "space_group": "I4/mmm", "share_of_atoms": 0.417, "formation_energy_eV_per_atom": -0.199, "structure_is_from": "Alexandria"}, {"formula": "TaMo", "space_group": "Pm-3m", "share_of_atoms": 0.083, "formation_energy_eV_per_atom": -0.199, "structure_is_from": "OQMD"}], "energy_above_that_mixture_meV_per_atom": 51}, "notes_on_the_results": {"notes": ["The relaxed crystal is itself among the listed phases, one from Alexandria.", "No lower state came from starting with parallel or opposed spins."]}, "run_times": {"relaxation_and_ground_state": ["The learned potential PET-OMat, first guess at the structure, which DFT may not use (8 atoms): 8 s on 4 vCPUs (AMD EPYC).", "r²SCAN single point, 10 runs (8 atoms): from 13 s (400 k-points, light settings) to 41 s (336 k-points, spin-polarised, light settings) on 4 vCPUs (Intel Xeon), summing to 3.5 min.", "r²SCAN single point, 4 runs (16 atoms, spin-polarised, light settings): from 11 s (168 k-points) to 27 s (200 k-points) on 16 vCPUs, summing to 78 s.", "r²SCAN relaxation, 2 runs (8 atoms, 5 steps): 7 s (336 k-points) and 14 s (768 k-points) on 16 vCPUs (Intel Xeon).", "r²SCAN single point with band energies (8 atoms, 400 k-points, bands at 296 k-points): 7 s on 16 vCPUs (AMD EPYC).", "r²SCAN single point with density of states (8 atoms, 200 k-points, 1,600-point k-mesh for the density of states): 13 s on 16 vCPUs (Intel Xeon).", "r²SCAN+SOC single point with density of states (8 atoms, 200 k-points, 1,600-point k-mesh for the density of states): 28 s on 16 vCPUs (AMD EPYC).", "Together these used 54 vCPU-minutes."]}}